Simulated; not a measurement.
{"formula": "Au7ZnIn2Sb2", "space_group": "I4/mmm", "property": "electric field gradients and quadrupole couplings", "method": {"name": "r²SCAN", "program": "dft", "known_error": "These runs use's own PAW data, which differ from the ground state's."}, "notes": ["The gradients are for atoms at rest. Vzz is the tensor's principal value of largest size. A coupling is the size of eQVzz/h, for the isotope's tabulated quadrupole moment Q (Stone, IAEA, INDC(NDS)-0833, 2021). A site's number counts its element's sites in the structure's order.", "Spin–orbit coupling is left out, which can move the gradients at and beside Au, In and Sb. In our tests it moved some heavy elements' by next to nothing, and Bi's in Bi₂Se₃ by over half."], "caution": "Some of these results are doubtful; see the notes after them.", "structure": {"cell": {"a": 3.995, "c": 33.272}, "sites": [["Au", "2a", 0, 0, 0], ["Au", "4e", 0, 0, 0.2035], ["Au", "8g", 0, 0.5, 0.0635], ["Zn", "2b", 0, 0, 0.5], ["In", "4e", 0, 0, 0.1234], ["Sb", "4e", 0, 0, 0.2862]], "relaxed_in": "r²SCAN", "starting_structure": "a calculated one from the Alexandria database"}, "values": {"sites": {"Au1": {"Vzz_1e21_V_per_m2": -7.22, "asymmetry": 0.0, "Vzz_axis": "along c", "isotope": "197Au", "quadrupole_coupling_size_MHz": 95.5, "highest_NQR_line_MHz": 47.7}, "Au2": {"Vzz_1e21_V_per_m2": -15.5, "asymmetry": 0.0, "Vzz_axis": "along c (along its bonds to In and Sb)", "isotope": "197Au", "quadrupole_coupling_size_MHz": 206, "highest_NQR_line_MHz": 103}, "Au3": {"Vzz_1e21_V_per_m2": 6.46, "asymmetry": 0.78, "Vzz_axis": "along c", "isotope": "197Au", "quadrupole_coupling_size_MHz": 85.4, "highest_NQR_line_MHz": 46.8}, "Zn": {"Vzz_1e21_V_per_m2": 1.16, "asymmetry": 0.0, "isotope": "67Zn", "quadrupole_coupling_size_MHz": 3.43, "highest_NQR_line_MHz": 1.03}, "In": {"Vzz_1e21_V_per_m2": -21.2, "asymmetry": 0.0, "isotope": "115In", "quadrupole_coupling_size_MHz": 395, "highest_NQR_line_MHz": 65.9}, "Sb": {"Vzz_1e21_V_per_m2": null}}}, "ground_state": {"method": "r²SCAN", "program": "dft", "energy_above_hull_meV_per_atom": 76, "magnetic_order": "none"}, "notes_on_the_results": {"notes": ["In 10²¹ V/m², Vzz comes out as −2.27 (asymmetry 0.00) at Sb. That isn't given as a value, since it changes much with the k-points.", "By Löwdin's projections in the DFT code, Au1's d orbitals hold 9.78 electrons, and dxy + dx²−y² − (dxz + dyz)/2 − dz² is +0.01, with z along the axis of Vzz; Au2's d orbitals hold 9.58 electrons, and dxy + dx²−y² − (dxz + dyz)/2 − dz² is +0.04, with z along the axis of Vzz; Au3's d orbitals hold 9.71 electrons, and dxy + dx²−y² − (dxz + dyz)/2 − dz² is 0.00, with z along the axis of Vzz. These counts move charge from anions to cations, so they compare only between sites with like neighbours, and to about 0.03 electron. A positive imbalance makes Vzz more positive, but uneven p orbitals, which aren't counted, often outweigh it.", "The gradient at Au1, Au2 and Au3 is less sure than the known error says. Those of linear gold(I) were 11 to 38% too small, and those of square-planar gold(III) up to 1.9 mm/s off, most of all where the measured one is near zero.", "At Zn and In, a coarser mesh of k-points may change the gradient by up to a quarter, or by 0.04 × 10²¹ V/m² where it is small."]}, "run_times": {"this_property": ["r²SCAN single point with electric field gradients (12 atoms, 784 k-points): 1.8 min on 4 vCPUs (Intel Xeon).", "r²SCAN single point with electric field gradients on a coarser k-mesh as a check (12 atoms, 324 k-points): 78 s on 4 vCPUs (Intel Xeon).", "r²SCAN single point (12 atoms, 324 k-points): 63 s on 4 vCPUs (Intel Xeon).", "Together these used 17 vCPU-minutes."]}}